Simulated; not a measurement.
{"material": "amorphous SiO₂/largely crystalline HfO₂ with an oxide layer of Th, at 10.9×10¹⁴ cations/cm²", "family": "thinner and thicker dipole layers between amorphous silica and largely crystalline hafnia", "design": {"dopant": "Th", "codopant": null, "share": 50, "cations": 12}, "added_cations_1e14_per_cm2": {"Th": 10.88}, "method": "Learned potentials made this structure. NEP89 quenched the two films, and PET-MAD relaxed them, and then, with every mass set to 25 u, melted the middle of the stack at 5000 K, held it at 3200 K for 4.5 ps, cooled it to 1400 K in 9 ps and then to 100 K, and relaxed it. r²SCAN at 500 eV (PAW, Γ point, dipole correction) then relaxed it for up to 12 steps, towards 0.12 eV/Å. Atoms tagged 0 stayed where the potentials put them, and those tagged 2 moved as one body. The undoped stacks' and crystalline oxides' values were calculated beforehand in the DFT code, with the same PAW files. A threshold shift is the vacuum step of a blank, which is the same stack with a layer of HfO₂, less this stack's. The blank's layer has as many cations as this one. What HSE06 adds to the blank is taken from a blank with eight. No cell was tested for whether bonds still join the silica to the hafnia.", "check_against_measurements": "At this dose the method failed its check. With La, Al and Y, mean shifts from the blank were 0.37 V off, where predicting no shift gives 0.29, though the three came out in the measured order. From the stack with no layer, which wasn't the check's zero, they were 0.20 V off. The measured values were interpolated or scaled from other doses, and the other elements and quantities are unchecked at this one. No measured shift was compared for Th.", "limits": "There is no silicon channel, gate metal or fixed charge, and the layer was put at the interface by hand. The potentials have no explicit long-range electrostatics. PET-MAD's energies favour large dipoles more than r²SCAN's do, so it probably exaggerates differences between layers. The slab's free faces can set its gap. The melt's height is fixed by an assumed volume for each oxide, which the added thickness mostly repeats.", "note": "This is one small glass. Its step scatters from glass to glass by 0.6 to 1.2 V, depending on the layer, so only the mean of many is a prediction. A state's shares are as the DFT code divides it among the atoms, and another division would give other shares.", "zero_of_the_shifts": "The blank only adds HfO₂ to HfO₂, which should shift nothing, yet its vacuum step lies 0.41 ± 0.05 V from that of the stack with no layer, for an unknown cause. So the zero of these shifts is unsure by about that much, and those from the blank were mostly more negative than the measured ones.", "threshold_shift_of_all_cells_V": {"mean": -0.515, "standard_error": 0.069, "cells": 127, "mean_from_the_stack_with_no_layer": -0.105}, "r2SCAN": {"vacuum_step_hafnia_less_silica_eV": -0.265, "slab_gap_eV": 3.863, "highest_filled_state_shares": {"O": 0.92, "Si": 0.0, "Hf": 0.04, "Th": 0.04}, "lowest_empty_state_shares": {"O": 0.59, "Si": 0.25, "Hf": 0.01, "Th": 0.15}, "threshold_shift_V": -1.613, "largest_force_left_eV_per_angstrom": 0.168, "dopants": {"Th": {"effective_coordination_number": 5.98, "oxygen_bond_angstrom": 2.351, "share_of_its_oxygens_on_Si": 0.39, "share_of_its_oxygens_on_Hf": 0.74}}, "Si_O_Si_bridges": 37, "oxygens_on_one_Si": 22, "O_O_bonds": 0}, "structure_from_the_learned_potentials": {"cell_angstrom": [10.5, 10.5, 31.0], "elements": "O O O O O O Si O O O O Si O Si O O O O O O Si Si O O O Si O O Si Si O O Si O O O Si Si O O O Si O Si O Si O O O O O Si Si Si O O Si Si O Si O Si O Si O O O Si O O O Si O O O Hf O O O Hf Hf Hf O O O Hf Hf O O O O O O O O O O O Hf O O Hf O Hf O Hf O O Hf Hf O O Hf O O Hf Hf Hf O O O O O Hf Hf Hf O O O O O O Hf O O O Hf Hf O O Hf Hf O O O O Th Th O O Th Th O Th O O Th Th O O O O Th O Th O O Th O O O O O Th Th O O O O O", "tags": "100011010110110101000100011010111101001101001011100110001101101100100010121122221211212212122221111112212112212121122112222121111212211211122212111111111111111111111111111111111111", "positions_angstrom": [[0.811, 4.494, 15.058], [0.661, 9.747, 8.005], [6.392, 0.08, 5.74], [7.056, 6.276, 7.63], [8.225, 10.237, 10.118], [6.361, 4.65, 9.438], [3.548, 4.322, 8.252], [7.676, 1.706, 11.785], [1.014, 5.761, 5.382], [2.952, 5.566, 9.17], [0.505, 7.702, 12.495], [2.032, 4.522, 5.681], [2.727, 2.619, 16.386], [6.918, 9.315, 9.767], [0.21, 8.219, 5.887], [8.695, 2.146, 9.325], [8.786, 9.761, 6.73], [3.181, 7.663, 11.901], [6.623, 9.384, 8.155], [3.448, 2.837, 8.899], [7.683, 5.137, 8.561], [3.53, 9.278, 15.118], [4.848, 4.446, 7.283], [6.923, 8.059, 5.805], [3.56, 4.6, 5.029], [1.591, 6.497, 8.702], [5.197, 6.724, 13.766], [0.083, 6.417, 7.794], [1.995, 9.397, 8.822], [8.781, 2.547, 7.755], [2.372, 7.905, 8.269], [4.489, 8.547, 16.225], [6.292, 2.248, 12.391], [7.718, 7.597, 13.555], [0.452, 0.403, 5.627], [9.467, 5.087, 13.262], [10.4, 6.648, 6.184], [6.131, 1.59, 6.308], [4.637, 5.582, 11.411], [1.83, 9.181, 10.459], [1.228, 3.154, 5.232], [10.309, 3.848, 13.923], [7.602, 1.926, 6.867], [0.953, 1.858, 6.193], [0.997, 6.741, 10.218], [5.069, 4.354, 5.676], [8.702, 5.644, 9.716], [7.281, 7.904, 10.42], [10.178, 1.07, 11.296], [2.431, 1.623, 6.803], [10.278, 2.245, 7.247], [0.625, 1.263, 12.634], [6.612, 0.57, 17.015], [3.51, 1.493, 7.995], [5.62, 2.829, 5.356], [5.017, 1.381, 7.461], [8.71, 1.178, 10.636], [5.941, 4.704, 11.002], [8.871, 6.285, 5.697], [4.022, 6.372, 12.693], [0.124, 0.321, 13.847], [7.275, 6.494, 6.039], [7.116, 5.193, 11.999], [1.6, 7.757, 11.358], [2.263, 4.556, 7.293], [8.531, 4.134, 7.623], [5.576, 9.926, 10.463], [10.399, 9.663, 6.56], [6.222, 5.468, 5.284], [3.064, 0.186, 8.804], [6.809, 10.367, 18.442], [7.186, 9.444, 6.619], [1.815, 9.615, 17.568], [3.988, 10.306, 25.958], [2.003, 10.204, 21.076], [3.738, 5.492, 20.641], [9.224, 2.659, 23.957], [7.484, 7.866, 25.913], [7.49, 10.308, 25.961], [5.735, 3.907, 25.541], [9.06, 2.425, 21.724], [7.487, 1.248, 24.436], [5.752, 5.111, 20.891], [9.496, 8.814, 17.603], [3.986, 2.613, 25.908], [9.029, 8.164, 21.868], [3.99, 6.493, 24.435], [9.237, 0.129, 24.147], [10.304, 7.236, 15.569], [3.985, 5.056, 25.966], [10.344, 3.757, 17.795], [2.23, 2.653, 23.956], [0.49, 5.053, 25.971], [9.232, 7.907, 23.955], [5.739, 0.13, 24.144], [3.986, 5.389, 18.609], [9.072, 6.915, 20.213], [9.722, 4.387, 20.918], [5.69, 3.158, 21.945], [7.163, 9.004, 21.388], [7.485, 5.07, 18.779], [5.74, 9.158, 25.533], [5.733, 2.656, 23.953], [9.193, 2.751, 16.605], [7.485, 5.058, 25.97], [7.852, 5.273, 20.726], [7.596, 3.863, 22.125], [0.48, 2.611, 25.911], [9.234, 3.908, 25.545], [0.484, 5.939, 20.455], [5.739, 5.377, 24.151], [5.256, 4.082, 15.936], [7.487, 6.496, 24.441], [2.336, 7.21, 20.316], [7.377, 1.334, 22.279], [2.241, 9.155, 25.533], [0.491, 6.49, 24.438], [5.691, 7.612, 21.766], [9.101, 1.637, 19.926], [2.246, 7.902, 23.949], [7.48, 2.615, 25.913], [3.994, 7.864, 25.906], [9.238, 5.381, 24.158], [2.513, 8.539, 21.894], [3.987, 1.244, 24.433], [1.524, 6.394, 14.863], [6.126, 2.437, 20.107], [4.084, 10.095, 18.899], [7.493, 6.642, 22.303], [0.496, 7.861, 25.905], [0.545, 6.245, 18.494], [2.239, 5.375, 24.148], [9.238, 9.16, 25.538], [0.396, 1.72, 22.272], [3.788, 3.867, 21.822], [0.488, 10.302, 25.964], [6.348, 8.355, 14.812], [3.061, 0.889, 17.729], [3.907, 6.683, 22.338], [2.235, 0.127, 24.145], [0.486, 1.243, 24.438], [2.236, 3.907, 25.541], [1.911, 4.494, 20.233], [5.74, 7.906, 23.949], [9.937, 9.605, 21.083], [6.997, 7.022, 16.088], [10.325, 0.009, 19.128], [5.701, 3.675, 18.182], [6.932, 10.113, 15.727], [9.244, 2.858, 14.633], [3.898, 10.15, 11.762], [5.864, 0.169, 20.484], [3.753, 2.629, 18.856], [4.299, 2.42, 14.912], [2.816, 5.638, 13.452], [5.529, 3.158, 11.298], [8.818, 6.777, 11.587], [1.944, 4.263, 17.767], [3.083, 0.287, 15.511], [2.181, 8.443, 14.8], [5.004, 7.468, 19.883], [2.185, 0.869, 12.315], [2.344, 2.067, 21.168], [4.378, 1.409, 22.07], [8.999, 6.612, 17.457], [4.558, 9.313, 13.842], [10.088, 0.944, 16.86], [7.18, 5.19, 14.452], [7.388, 2.044, 17.114], [8.33, 4.706, 16.238], [0.43, 7.055, 22.208], [5.098, 1.301, 16.823], [5.167, 1.173, 12.864], [0.172, 9.581, 15.703], [3.49, 7.885, 18.214], [0.66, 2.879, 12.93], [2.492, 6.25, 16.541], [1.556, 1.524, 18.976], [4.406, 9.191, 21.862], [6.387, 3.08, 13.785]]}, "structure_after_r2SCAN": {"cell_angstrom": [10.5, 10.5, 31.0], "elements": "O O O O O O Si O O O O Si O Si O O O O O O Si Si O O O Si O O Si Si O O Si O O O Si Si O O O Si O Si O Si O O O O O Si Si Si O O Si Si O Si O Si O Si O O O Si O O O Si O O O Hf O O O Hf Hf Hf O O O Hf Hf O O O O O O O O O O O Hf O O Hf O Hf O Hf O O Hf Hf O O Hf O O Hf Hf Hf O O O O O Hf Hf Hf O O O O O O Hf O O O Hf Hf O O Hf Hf O O O O Th Th O O Th Th O Th O O Th Th O O O O Th O Th O O Th O O O O O Th Th O O O O O", "tags": "100011010110110101000100011010111101001101001011100110001101101100100010121122221211212212122221111112212112212121122112222121111212211211122212111111111111111111111111111111111111", "positions_angstrom": [[0.742, 4.433, 15.036], [0.661, 9.747, 8.005], [6.392, 0.08, 5.74], [7.056, 6.276, 7.63], [8.394, 10.168, 10.048], [6.36, 4.624, 9.409], [3.548, 4.322, 8.252], [7.784, 1.551, 11.803], [1.014, 5.761, 5.382], [2.954, 5.574, 9.156], [0.499, 7.721, 12.457], [2.032, 4.522, 5.681], [2.476, 2.514, 16.115], [7.004, 9.336, 9.745], [0.21, 8.219, 5.887], [8.646, 2.138, 9.31], [8.786, 9.761, 6.73], [3.175, 7.585, 11.675], [6.623, 9.384, 8.155], [3.448, 2.837, 8.899], [7.683, 5.137, 8.561], [3.316, 9.192, 14.869], [4.848, 4.446, 7.283], [6.923, 8.059, 5.805], [3.56, 4.6, 5.029], [1.592, 6.491, 8.686], [5.007, 6.671, 13.6], [0.083, 6.417, 7.794], [1.982, 9.392, 8.812], [8.781, 2.547, 7.755], [2.382, 7.91, 8.26], [4.264, 8.489, 15.988], [6.36, 2.081, 12.348], [7.54, 7.762, 13.346], [0.452, 0.403, 5.627], [9.914, 5.235, 13.054], [10.4, 6.648, 6.184], [6.131, 1.59, 6.308], [4.59, 5.356, 11.365], [1.749, 9.191, 10.429], [1.228, 3.154, 5.232], [10.367, 3.841, 13.769], [7.602, 1.926, 6.867], [0.953, 1.858, 6.193], [0.956, 6.733, 10.17], [5.069, 4.354, 5.676], [8.691, 5.644, 9.711], [7.242, 7.894, 10.36], [10.327, 1.169, 11.104], [2.431, 1.623, 6.803], [10.278, 2.245, 7.247], [0.739, 1.291, 12.475], [6.378, 0.597, 16.729], [3.51, 1.493, 7.995], [5.62, 2.829, 5.356], [5.017, 1.381, 7.461], [8.797, 1.138, 10.588], [5.973, 4.58, 10.977], [8.871, 6.285, 5.697], [3.873, 6.265, 12.516], [0.142, 0.317, 13.591], [7.275, 6.494, 6.039], [7.109, 5.109, 12.01], [1.562, 7.742, 11.292], [2.263, 4.556, 7.293], [8.531, 4.134, 7.623], [5.732, 10.095, 10.401], [10.399, 9.663, 6.56], [6.222, 5.468, 5.284], [3.064, 0.186, 8.804], [6.593, 10.35, 18.125], [7.186, 9.444, 6.619], [1.525, 9.582, 17.271], [3.567, 10.265, 25.626], [1.462, 10.072, 20.663], [3.399, 5.41, 20.316], [8.803, 2.618, 23.624], [7.063, 7.825, 25.58], [7.069, 10.267, 25.628], [5.314, 3.866, 25.208], [8.669, 2.392, 21.399], [7.066, 1.207, 24.103], [5.371, 4.812, 20.341], [9.269, 8.807, 17.372], [3.565, 2.572, 25.575], [8.598, 8.112, 21.528], [3.569, 6.452, 24.102], [8.816, 0.088, 23.814], [9.987, 7.261, 15.282], [3.564, 5.015, 25.634], [10.069, 3.62, 17.563], [1.809, 2.612, 23.623], [0.07, 5.012, 25.638], [8.811, 7.866, 23.623], [5.318, 0.089, 23.811], [3.591, 5.335, 18.253], [8.709, 6.862, 19.886], [9.33, 4.354, 20.637], [5.327, 3.045, 21.588], [6.737, 8.967, 21.079], [7.189, 5.051, 18.449], [5.319, 9.117, 25.2], [5.312, 2.615, 23.62], [8.952, 2.724, 16.294], [7.064, 5.017, 25.638], [7.458, 5.229, 20.413], [7.191, 3.834, 21.818], [0.06, 2.57, 25.579], [8.813, 3.867, 25.213], [0.124, 5.859, 20.145], [5.318, 5.336, 23.818], [4.93, 4.06, 15.635], [7.066, 6.455, 24.108], [1.965, 7.132, 19.986], [6.965, 1.312, 21.959], [1.82, 9.114, 25.201], [0.07, 6.449, 24.106], [5.238, 7.654, 21.478], [8.784, 1.652, 19.605], [1.825, 7.861, 23.616], [7.059, 2.574, 25.581], [3.573, 7.823, 25.574], [8.818, 5.34, 23.826], [2.029, 8.479, 21.539], [3.566, 1.203, 24.101], [1.142, 6.408, 14.478], [5.877, 2.311, 19.746], [3.811, 10.015, 18.589], [7.025, 6.583, 21.952], [0.075, 7.82, 25.572], [0.21, 6.153, 18.195], [1.818, 5.334, 23.816], [8.817, 9.118, 25.206], [0.006, 1.69, 21.95], [3.43, 3.815, 21.546], [0.068, 10.261, 25.631], [6.15, 8.394, 14.596], [2.782, 0.845, 17.472], [3.538, 6.576, 22.016], [1.814, 0.086, 23.812], [0.065, 1.202, 24.105], [1.816, 3.866, 25.208], [1.553, 4.42, 19.928], [5.319, 7.864, 23.616], [9.373, 9.635, 20.815], [6.726, 7.006, 15.87], [10.0, -0.015, 18.868], [5.387, 3.655, 17.969], [6.726, 10.157, 15.435], [9.176, 2.908, 14.312], [3.93, 10.106, 11.544], [5.509, 0.119, 20.111], [3.481, 2.559, 18.616], [3.986, 2.28, 14.606], [2.592, 5.605, 13.196], [5.676, 2.997, 11.197], [8.748, 6.776, 11.613], [1.62, 4.261, 17.365], [2.884, 0.206, 15.234], [1.966, 8.384, 14.539], [4.652, 7.294, 19.614], [2.325, 0.953, 12.201], [1.959, 2.08, 20.848], [3.983, 1.342, 21.673], [8.681, 6.627, 17.215], [4.372, 9.227, 13.612], [9.773, 0.898, 16.54], [6.673, 5.094, 14.434], [7.124, 2.076, 16.799], [8.126, 4.711, 15.952], [0.054, 7.047, 21.862], [4.847, 1.255, 16.55], [5.203, 1.009, 12.736], [-0.059, 9.553, 15.448], [3.088, 7.787, 17.887], [0.83, 2.88, 12.869], [2.11, 6.331, 16.239], [1.259, 1.473, 18.68], [3.915, 9.15, 21.518], [6.308, 2.921, 13.728]]}, "run_times": ["melt and quench of 2 cells with the learned potential PET-MAD, 64 runs (180 atoms): 2,198 to 5,347 s each on 4 vCPUs (AMD EPYC, Intel Xeon).", "r²SCAN relaxation, 127 runs (180 atoms): 214 to 1,680 s each on 16 vCPUs (AMD EPYC, Intel Xeon).", "HSE06 single point, 4 runs (180 atoms): 546 to 1,137 s each on 16 vCPUs (AMD EPYC, Intel Xeon)."]}